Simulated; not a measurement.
{"formula": "MgHfNb2N4", "space_group": "P2/m", "property": "plasma frequency and Fermi velocity", "method": {"name": "r²SCAN", "program": "The DFT code and BoltzTraP2 26.3.1", "known_error": "In our tests on 28 metals, its plasma frequencies missed the measured ones by 13% in the median and were mostly too high, most of all in the magnets Fe and FeSn, at 1.7 and 2.6 times the measured."}, "notes": ["BoltzTraP2 interpolated the bands from 1743 irreducible k-points. The sums over the Fermi surface are at 300 K, without spin–orbit coupling. The plasma frequency is Drude's, unscreened. All electrons are taken to have one mean free path λ, which isn't calculated. Correlations that make electrons heavier are left out."], "values": {"plasma_frequency_eV": 5.4, "rms_fermi_velocity_1e5_m_per_s": 5.89, "resistivity_times_mean_free_path_1e-16_ohm_m2": 11.1, "lowest_plasma_frequency_eV": 3.57, "highest_plasma_frequency_eV": 6.52, "resistivity_times_mean_free_path_along_best_axis_1e-16_ohm_m2": 8.18, "resistivity_times_mean_free_path_along_worst_axis_1e-16_ohm_m2": 22.5}, "structure": {"cell": {"a": 5.323, "b": 3.104, "c": 5.5, "beta": 108.8}, "sites": [["Mg", "1a", 0, 0, 0], ["Hf", "1e", 0.5, 0.5, 0], ["Nb", "1f", 0, 0.5, 0.5], ["Nb", "1g", 0.5, 0, 0.5], ["N", "2m", 0.2468, 0, 0.7569], ["N", "2n", 0.2476, 0.5, 0.2473]], "relaxed_in": "r²SCAN", "starting_structure": "a calculated one from the Alexandria database"}, "ground_state": {"method": "r²SCAN", "program": "dft", "energy_above_hull_meV_per_atom": 100, "magnetic_order": "none"}, "notes_on_the_results": {"notes": ["The plasma frequency is 6.52 eV along b, 5.69 at 2° from a and 3.57 at 2° from the normal to the ab plane, with a root mean square of 5.40. On their own k-mesh, these sums have 0.35 states per eV and atom at the Fermi level.", "The resistivity times λ is 8.18 × 10⁻¹⁶ Ω m² along b, 9.63 along a and 22.5 normal to the ab plane, with a harmonic mean of 11.1."]}, "run_times": {"this_property": ["r²SCAN single point with band energies, 5 runs (8 atoms, 490 k-points): from 6 s (bands at 320 k-points) to 12 s (bands at 1,743 k-points) on 16 vCPUs (AMD EPYC), summing to 43 s.", "BoltzTraP2, band interpolation and Boltzmann transport, 3 runs (8 atoms): from 6 s (4 bands, 241 irreducible k-points) to 17 s (5 bands, 1,743 irreducible k-points) on 4 vCPUs (Intel Xeon), summing to 31 s.", "Together these used 14 vCPU-minutes."]}}